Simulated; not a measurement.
{"defect": "a vacancy of Si", "passivant": "H", "place": "3.4 Å into the Si₀.₇₅Ge₀.₂₅ from interface 1, the (001) interface of Si₀.₇₅Ge₀.₂₅ under Si", "stack": "Si₀.₇₅Ge₀.₂₅ on Si(001)", "series": ["H at one Si vacancy (at Si97, a vacancy of Si) in a stack of Si₀.₇₅Ge₀.₂₅ on Si(001), by the number of passivating atoms"], "model": "The clean cell has 240 atoms and is 12.2 × 12.2 Å in the plane. It repeats 17 Å of Si₀.₇₅Ge₀.₂₅ and 16 Å of Si, with no vacuum. The cell is a coherent (001) superlattice of 17 Å of Si₀.₇₅Ge₀.₂₅ and 16 Å of Si, with Si's r²SCAN lattice constant in the plane (a = 5.444 Å). The Si₀.₇₅Ge₀.₂₅ is compressed by 0.9%. The alloy is quasi-random, with nearly its mean composition in each plane, and its band edges are those of a small cell that was chosen to match larger random ones'. It was built from the ideal lattices, and r²SCAN relaxed its atoms and, with the alloy ordered, its period.", "method": "Plane-wave PAW DFT in our DFT code, with waves that fade out about a cutoff of 510 eV and end at 561, the one k-point (¼, ¼, ¼) and 0.01 eV of Gaussian smearing. The meta-GGA r²SCAN and the screened hybrid HSE06 each relaxed all the atoms, at a fixed lattice. The learned potential PET-MAD, which knows no charge, relaxed 62 starts of the bare defect and 44 with the passivant, and proposed their forms. Rough neutral single points, and then the relaxed states' orbitals, suggested which charges could be stable with the Fermi level between about -0.2 and 1.2 eV on HSE06's scale below. No charge past ±4 was tried, nor past ±2 in a cell that differs from the clean one only by an O atom or an added H. r²SCAN relaxed the likeliest forms, and any that were built by rule, with the charge +2, +1, 0, −1, −2, −3 or −4 when bare and +3, +2, +1, 0, −1, −2 or −3 with the passivant. In each charge that the bare defect or the passivated one held, it also relaxed any new form among the lowest two that another learned potential found from those forms and 32 or more distortions. For the bare and the passivated defect that search had two rounds, whose starts and forms are counted together, repeats included. The second had more and other distortions, and handed up to twice as many forms to r²SCAN. HSE06 relaxed the lowest of them, and further starts. Each charge's lowest state was then solved again with a free spin and a search for lower electronic states. A charge counts only if it stays at the defect, and its periodic images are removed by this study's own solution of Komsa and Pasquarello's model for layered dielectrics. The single points are only of the charges that HSE06 holds. So small a cell can't show a shallow level. A layer's band edges are calculated apart, in the same functional on a k-mesh, and lined up by the potential at its inner atoms. They are the bulk material's, and lack a thin layer's confinement, though a monolayer's are those of the lone sheet. A crystal's have r²SCAN's shift from spin–orbit coupling, which nothing else has, and a glass's lie in the tails of its bands. No energy has vibrations or temperature.", "known_errors": "Against 10 measured activation energies of H₂'s reaction with dangling bonds and of the H's loss, with zero-point terms, HSE06 was 0.35 eV off on average (16% of their size). That missed our marks, but beat predicting no change between like cases. The others' mean misses were: HISS 0.36 eV (17%), r²SCAN 0.39 eV (18%). At the Si and Ge of a channel, its barriers counted from H₂ in the gas were on average 0.33 eV too low (21%), and its energies to free an H atom 0.48 eV too high (18%). Some of the measured barriers count from H₂ dissolved in the oxide, which could move that first error by 0.1 eV (6%) either way. Those are all in Si, SiGe, SiC or SiO₂, and no other material's, passivant's or step's energy was checked. r²SCAN's anharmonic X–H stretches were on average 2.6% from 12 measured ones, some of them on free surfaces. That failed our check, as it did no better between like cases than predicting no change. Against 10 measured levels of dangling bonds at Si and SiC under SiO₂, HSE06 was 0.58 eV off on average (28% of the gap). That failed our check, as it did no better between like cases than predicting no change. On Si its +1/0 levels were on average 0.31 eV too low (28%), and its 0/−1 levels 0.13 eV too high (12%). On SiC those of a C adatom over a second-layer C, which may not be the measured centre, were 2.01 eV too high (62%). Against 46 measured levels of main-group defects in bulk crystals, placed in the middle of such stacks' channels, HSE06 gave a value for 43, and was 0.13 eV off on average (7% of the gap). That missed our marks, but beat predicting no change between like cases. Against 24 measured levels of transition metals placed likewise, HSE06 was 0.18 eV off on average (13% of the gap). That passed our check. Against 7 measured valence offsets of heterojunctions, HSE06 was 0.12 eV off on average (23% of their size). That missed our marks, but beat predicting no change between like cases. HSE06's isotropic hyperfine couplings were a median of 22% from 9 measured ones. That missed our marks, but beat predicting no change between like cases. This stack's HSE06 barrier for holes from Si₀.₇₅Ge₀.₂₅ into Si, as a mean over its interfaces, is 0.04 eV (21%) over the median of 4 laboratories' measurements. A 4×4 k-mesh moved r²SCAN's formation energies of seven defects by up to 0.03 eV (about 1%) in a stack on Si that is 12 Å wide, and a Si vacancy's by 0.18 eV (about 5%) in one of 11 Å. The search for forms had one round unless the method says two, and it can miss a lower one, above all in a glass. After one round, a harder search put some charge over 0.1 eV lower in r²SCAN in 18 of 70 random defects, by 0.55 eV on average (19% of those formation energies) and up to 1.3. After two, a third round did so in 8 of 50 others, by 0.47 eV on average (23% of those formation energies) and up to 1.0. A state with fewer than two unpaired electrons had our DFT code's light search for lower electronic states, and its standard one lowered none of 180 such states. In 139 defects, VASP's r²SCAN levels on the same structures differed by 0.02 eV on average (0.8% of the first layer's HSE06 gap). In 73 cases drawn at random, a wider search from another seed found a passivated form over 0.1 eV lower in r²SCAN for 21, by up to 3.44 eV (74% of its binding energy). In 69 cases, VASP's r²SCAN binding energy on the same structures differed by 0.03 eV on average (0.5%).", "notes": ["The lone interstitial: In HSE06's charge +1 it brings the new bonds Si56–H241 and Si66–H241. In HSE06's charge −1 it brings the new bond Si62–H241.", "At a level outside the gap of Si₀.₇₅Ge₀.₂₅, one of the two charges would in time give its carrier to those bands. It stays at the defect here, since this thin cell's gap is wider or its own atoms hold it.", "Bare: In r²SCAN charge 0 lies 0.53 eV lower, by its relaxation alone, once the defect has moved to a site nearby, which isn't counted here.", "Bare: In r²SCAN charge −1 lies 0.64 eV lower, by its relaxation alone, once the defect has moved to a site nearby, which isn't counted here."], "conventions": "Edges, levels and orbitals count from each functional's own valence edge of Si₀.₇₅Ge₀.₂₅, where that layer comes nearest to the bare defect, though a lone interstitial inside that layer counts from the edge at its own place. A built-in field makes that edge vary with depth, which moves any energy that changes the charge. A binding energy is what it takes to remove the passivant, and a reaction energy is negative where passivation gives energy off. An energy at an edge or at mid-gap has the Fermi level there in Si₀.₇₅Ge₀.₂₅, and each defect in its lowest held charge. Atoms keep their numbers in the clean stack, added ones follow those, and z runs across the layers. Each near atom is at its periodic image nearest the defect, so a bond may cross the cell's edge. An IAO charge is an atom's charge in our DFT code's intrinsic atomic orbitals.", "band_edges_eV": {"HSE06": {"Si₀.₇₅Ge₀.₂₅": {"valence": 0.0, "conduction": 0.91}, "Si": {"valence": -0.26, "conduction": 0.87}}, "HISS": {"Si₀.₇₅Ge₀.₂₅": {"valence": 0.0, "conduction": 1.17}, "Si": {"valence": -0.28, "conduction": 1.13}}, "TASK": {"Si₀.₇₅Ge₀.₂₅": {"valence": 0.0, "conduction": 0.83}, "Si": {"valence": -0.25, "conduction": 0.76}}, "r²SCAN": {"Si₀.₇₅Ge₀.₂₅": {"valence": 0.0, "conduction": 0.57}, "Si": {"valence": -0.24, "conduction": 0.52}}, "G₀W₀ from HSE06, in the bulk crystal, on HSE06's scale, with no like correction to the defect's levels": {"known_error": "G₀W₀'s edges aren't shown to be better than the hybrids'. It has no vertex terms or vibrations, its gap of Si is 1.41 eV, or 26% over the 1.12 measured at room temperature, and a start from r²SCAN made seven crystals' gaps 6 to 15% narrower.", "Si₀.₇₅Ge₀.₂₅": {"valence": -0.55, "conduction": 0.62}, "Si": {"valence": -0.81, "conduction": 0.6}}}, "binding_energy_eV": {"against a free H atom": {"with both in charge +1": {"HSE06": 3.08, "HISS": 3.22, "r²SCAN": 3.04}, "with both in charge 0": {"HSE06": 2.93, "HISS": 3.25, "r²SCAN": 2.97}, "with both in charge −1": {"HSE06": 3.17, "HISS": 3.31, "r²SCAN": 3.18}, "with both in charge −2": {"HSE06": 2.09, "HISS": 2.35, "r²SCAN": 2.17}, "at the valence edge": {"HSE06": 2.93, "HISS": 3.22, "r²SCAN": 2.97}, "at mid-gap": {"HSE06": 2.87, "HISS": 3.25, "r²SCAN": 2.81}, "at the conduction edge": {"HSE06": 2.41, "HISS": 2.56, "r²SCAN": 2.53}}, "against interstitial H, as found at one place 8.3 Å into the Si₀.₇₅Ge₀.₂₅": {"at the valence edge, where HSE06 gives that the charge +1": {"HSE06": 1.77, "r²SCAN": 1.93}, "at mid-gap, where HSE06 gives that the charge +1": {"HSE06": 2.16, "r²SCAN": 1.98}, "at the conduction edge, where HSE06 gives that the charge −1": {"HSE06": 1.26, "r²SCAN": 1.41}}}, "reaction_energy_at_mid-gap_eV": {"exchanging atoms with H₂ molecules": {"HSE06": -0.6, "HISS": -0.99, "r²SCAN": -0.48}}, "effect on the gap of Si₀.₇₅Ge₀.₂₅": {"bare, it has a deep level in the gap; with the passivant, it has a deep level in the gap": ["HSE06", "HISS", "TASK", "r²SCAN"]}, "lowest_held_charges_as_the_Fermi_level_rises_through_that_gap": {"bare": {"HSE06": ["0", "−2"], "HISS": ["+1", "0", "−2"], "TASK": ["0", "−2"], "r²SCAN": ["0", "−2"]}, "passivated": {"HSE06": ["0", "−1"], "HISS": ["+1", "0", "−1"], "TASK": ["0", "−1"], "r²SCAN": ["0", "−1"]}}, "charge_transition_levels_eV": {"bare": {"+2/+1": {"HSE06": -0.25, "HISS": -0.17, "TASK": -0.35, "r²SCAN": -0.26}, "+1/0": {"HSE06": -0.2, "HISS": 0.04, "TASK": -0.32, "r²SCAN": -0.23}, "0/−1, which are never the lowest together in HSE06": {"HSE06": 0.62, "HISS": 0.8, "TASK": 0.53, "r²SCAN": 0.41}, "0/−2": {"HSE06": 0.39, "HISS": 0.61, "TASK": 0.22, "r²SCAN": 0.17}, "−1/−2, which are never the lowest together in HSE06": {"HSE06": 0.16, "HISS": 0.43, "TASK": -0.09, "r²SCAN": -0.08}}, "passivated": {"+1/0": {"HSE06": -0.05, "HISS": 0.01, "TASK": -0.19, "r²SCAN": -0.17}, "0/−1": {"HSE06": 0.39, "HISS": 0.73, "TASK": 0.26, "r²SCAN": 0.21}, "−1/−2": {"HSE06": 1.23, "HISS": 1.38, "TASK": 1.17, "r²SCAN": 0.93}}}, "agreement_of_the_functionals": {"spread_of_the_binding_energy_at_mid-gap": "0.44 eV, or 15% of HSE06's binding energy", "all_give_the_reaction_with_the_elements_one_sign": true}, "bare_at_mid-gap_in_HSE06": [{"charge": "−2", "net_spin_moment_mu_B": 0, "atoms": [{"atom": "Si82", "bonds_angstrom": {"Si102": 2.51, "Si107": 2.535, "Si87": 2.545}, "bond_angles_degrees": [91.6, 92.4, 92.7], "iao_charge": 0.14, "iao_charge_in_the_clean_stack": 0.07}, {"atom": "Si107", "bonds_angstrom": {"Si95": 2.353, "Si118": 2.361, "Si114": 2.427, "Si82": 2.535}, "bond_angles_degrees": [102.0, 104.1, 107.4, 107.5, 109.1, 125.4], "iao_charge": -0.06, "iao_charge_in_the_clean_stack": 0.0}, {"atom": "Si102", "bonds_angstrom": {"Si92": 2.36, "Si112": 2.363, "Si117": 2.407, "Si82": 2.51}, "bond_angles_degrees": [101.9, 102.9, 106.7, 108.0, 110.1, 126.6], "iao_charge": -0.06, "iao_charge_in_the_clean_stack": 0.0}, {"atom": "Si87", "bonds_angstrom": {"Si74": 2.354, "Si77": 2.358, "Si94": 2.419, "Si82": 2.545}, "bond_angles_degrees": [102.4, 102.5, 106.8, 109.3, 109.8, 124.7], "iao_charge": -0.06, "iao_charge_in_the_clean_stack": 0.0}, {"atom": "Ge72", "bonds_angstrom": {"Si90": 2.407, "Si62": 2.409, "Ge70": 2.54}, "bond_angles_degrees": [98.4, 98.5, 107.1], "iao_charge": -0.15, "iao_charge_in_the_clean_stack": -0.07}, {"atom": "Ge78", "bonds_angstrom": {"Si88": 2.413, "Si67": 2.418, "Si63": 2.453}, "bond_angles_degrees": [97.3, 99.3, 108.2], "iao_charge": -0.23, "iao_charge_in_the_clean_stack": -0.09}, {"atom": "Ge93", "bonds_angstrom": {"Si110": 2.406, "Si103": 2.407, "Ge86": 2.541}, "bond_angles_degrees": [98.5, 98.5, 107.4], "iao_charge": -0.15, "iao_charge_in_the_clean_stack": -0.07}], "distances_across_the_defect_angstrom": {"Si82–Si102": 2.51, "Si82–Si107": 2.53, "Si82–Si87": 2.54, "Si107–Si102": 3.62, "Si102–Si87": 3.66, "Si107–Si87": 3.67}, "new_bonds_angstrom": {"Si82–Si87": 2.54, "Si82–Si102": 2.51, "Si82–Si107": 2.53}, "broken_bonds_angstrom": {"Ge72–Si82": 2.76, "Ge78–Si82": 2.89, "Si82–Ge93": 2.77}, "largest_move_of_a_host_atom_angstrom": {"within 5 Å": 1.45, "beyond": 0.26}, "localised_orbitals": [{"eV": 0.41, "spin": "both", "filling": 1.0, "share_on_the_near_atoms": 0.44, "largest_shares": {"Ge93": 0.14, "Ge78": 0.06, "Si87": 0.06, "Si82": 0.04}}, {"eV": 0.52, "spin": "both", "filling": 1.0, "share_on_the_near_atoms": 0.45, "largest_shares": {"Ge78": 0.12, "Ge72": 0.12, "Si107": 0.05, "Si90": 0.05}}], "included_correction_for_periodic_images_eV": 0.15}], "passivated_in_HSE06": [{"charge": "+1", "net_spin_moment_mu_B": 0, "atoms": [{"atom": "H241", "bonds_angstrom": {"Si102": 1.491}, "iao_charge": -0.1}, {"atom": "Si82", "bonds_angstrom": {"Ge78": 2.394, "Ge72": 2.421, "Ge93": 2.545}, "bond_angles_degrees": [97.4, 100.4, 105.5], "iao_charge": 0.04, "iao_charge_in_the_clean_stack": 0.07}, {"atom": "Si107", "bonds_angstrom": {"Si95": 2.314, "Si118": 2.32, "Si114": 2.334}, "bond_angles_degrees": [113.7, 116.4, 118.6], "iao_charge": 0.15, "iao_charge_in_the_clean_stack": 0.0}, {"atom": "Si102", "bonds_angstrom": {"H241": 1.491, "Si117": 2.328, "Si112": 2.335, "Si92": 2.361}, "bond_angles_degrees": [104.6, 104.8, 111.0, 111.3, 111.7, 112.9], "iao_charge": 0.09, "iao_charge_in_the_clean_stack": 0.0}, {"atom": "Si87", "bonds_angstrom": {"Si74": 2.346, "Si77": 2.378, "Si94": 2.476}, "bond_angles_degrees": [100.1, 102.0, 107.2], "iao_charge": -0.02, "iao_charge_in_the_clean_stack": 0.0}], "distances_across_the_defect_angstrom": {"Si82–Si87": 2.89, "Si82–Si107": 3.84, "Si82–Si102": 3.85, "Si102–Si87": 3.93, "Si107–Si87": 4.0, "Si107–Si102": 4.22}, "new_bonds_angstrom": {"Si102–H241": 1.49}, "largest_move_of_a_host_atom_angstrom": {"within 5 Å": 0.5, "beyond": 0.16}, "localised_orbitals": [{"eV": 0.19, "spin": "both", "filling": 0.0, "share_on_the_near_atoms": 0.6, "largest_shares": {"Si107": 0.33}}, {"eV": 0.64, "spin": "both", "filling": 0.0, "share_on_the_near_atoms": 0.6, "largest_shares": {"Si82": 0.17, "Si87": 0.16, "Ge93": 0.07, "Si94": 0.05}}], "included_correction_for_periodic_images_eV": 0.05}, {"charge": "0", "net_spin_moment_mu_B": 1, "atoms": [{"atom": "H241", "bonds_angstrom": {"Si102": 1.491}, "iao_charge": -0.09}, {"atom": "Si82", "bonds_angstrom": {"Ge78": 2.401, "Ge72": 2.415, "Ge93": 2.559}, "bond_angles_degrees": [97.3, 99.0, 105.4], "iao_charge": 0.07, "iao_charge_in_the_clean_stack": 0.07}, {"atom": "Si107", "bonds_angstrom": {"Si118": 2.333, "Si95": 2.334, "Si114": 2.349}, "bond_angles_degrees": [108.7, 110.9, 113.0], "iao_charge": -0.05, "iao_charge_in_the_clean_stack": 0.0}, {"atom": "Si102", "bonds_angstrom": {"H241": 1.491, "Si117": 2.331, "Si112": 2.338, "Si92": 2.356}, "bond_angles_degrees": [104.7, 104.9, 110.4, 111.1, 111.8, 113.5], "iao_charge": 0.09, "iao_charge_in_the_clean_stack": 0.0}, {"atom": "Si87", "bonds_angstrom": {"Si74": 2.353, "Si77": 2.375, "Si94": 2.491}, "bond_angles_degrees": [99.7, 100.8, 107.2], "iao_charge": 0.0, "iao_charge_in_the_clean_stack": 0.0}], "distances_across_the_defect_angstrom": {"Si82–Si87": 2.82, "Si82–Si107": 3.62, "Si107–Si87": 3.79, "Si82–Si102": 3.83, "Si102–Si87": 3.91, "Si107–Si102": 4.03}, "new_bonds_angstrom": {"Si102–H241": 1.49}, "largest_move_of_a_host_atom_angstrom": {"within 5 Å": 0.54, "beyond": 0.18}, "hirshfeld_spins": {"Si107": 0.46}, "hyperfine_couplings_MHz": [{"atom": "Si107", "isotope": "Si-29", "isotropic": -276.4, "principal_values": [-396.5, -216.7, -216.0]}, {"atom": "Si128", "isotope": "Si-29", "isotropic": -28.0, "principal_values": [-38.0, -23.4, -22.5]}, {"atom": "Si87", "isotope": "Si-29", "isotropic": -26.6, "principal_values": [-31.2, -25.0, -23.6]}, {"atom": "Ge105", "isotope": "Ge-73", "isotropic": -13.9, "principal_values": [-18.6, -11.8, -11.4]}], "localised_orbitals": [{"eV": -0.17, "spin": "up", "filling": 1.0, "share_on_the_near_atoms": 0.41, "largest_shares": {"Si107": 0.17, "Ge105": 0.03, "Si128": 0.03, "Si118": 0.03}}, {"eV": 0.81, "spin": "down", "filling": 0.0, "share_on_the_near_atoms": 0.61, "largest_shares": {"Si107": 0.21, "Si87": 0.08, "Si82": 0.05, "Ge93": 0.04}}, {"eV": 0.87, "spin": "up", "filling": 0.0, "share_on_the_near_atoms": 0.58, "largest_shares": {"Si82": 0.16, "Si87": 0.14, "Ge93": 0.07, "Si94": 0.05}}, {"eV": 0.92, "spin": "down", "filling": 0.0, "share_on_the_near_atoms": 0.58, "largest_shares": {"Si82": 0.13, "Si107": 0.11, "Si87": 0.09, "Si94": 0.04}}], "included_correction_for_periodic_images_eV": 0.0}, {"charge": "−1", "net_spin_moment_mu_B": 0, "atoms": [{"atom": "H241", "bonds_angstrom": {"Si102": 1.49}, "iao_charge": -0.09}, {"atom": "Si82", "bonds_angstrom": {"Ge78": 2.442, "Ge72": 2.586, "Ge93": 2.612}, "bond_angles_degrees": [87.4, 93.8, 94.8], "iao_charge": 0.13, "iao_charge_in_the_clean_stack": 0.07}, {"atom": "Si107", "bonds_angstrom": {"Si95": 2.351, "Si118": 2.355, "Si114": 2.458}, "bond_angles_degrees": [99.5, 102.8, 107.9], "iao_charge": -0.09, "iao_charge_in_the_clean_stack": 0.0}, {"atom": "Si102", "bonds_angstrom": {"H241": 1.49, "Si117": 2.325, "Si112": 2.34, "Si92": 2.343}, "bond_angles_degrees": [103.0, 106.3, 108.0, 111.5, 112.4, 114.6], "iao_charge": 0.09, "iao_charge_in_the_clean_stack": 0.0}, {"atom": "Si87", "bonds_angstrom": {"Si74": 2.352, "Si77": 2.354, "Si94": 2.45}, "bond_angles_degrees": [100.3, 101.1, 107.8], "iao_charge": -0.09, "iao_charge_in_the_clean_stack": 0.0}], "distances_across_the_defect_angstrom": {"Si82–Si87": 2.72, "Si82–Si107": 2.75, "Si107–Si87": 3.62, "Si82–Si102": 3.65, "Si107–Si102": 3.91, "Si102–Si87": 3.98}, "new_bonds_angstrom": {"Si102–H241": 1.49}, "largest_move_of_a_host_atom_angstrom": {"within 5 Å": 0.88, "beyond": 0.2}, "localised_orbitals": [{"eV": 0.21, "spin": "both", "filling": 1.0, "share_on_the_near_atoms": 0.5, "largest_shares": {"Si107": 0.09, "Si87": 0.08, "Ge93": 0.07, "Ge72": 0.07}}, {"eV": 1.19, "spin": "both", "filling": 0.0, "share_on_the_near_atoms": 0.44, "largest_shares": {"Si82": 0.1, "Si107": 0.06, "Si87": 0.05, "Ge93": 0.04}}], "included_correction_for_periodic_images_eV": 0.03, "near_atoms_angstrom": {"H241": [-0.43, -0.18, 0.34], "Si82": [0.26, 1.28, -1.41], "Si102": [-1.64, -0.53, 1.12], "Si107": [1.96, 0.94, 0.72], "Si87": [0.85, -1.35, -1.87], "Si117": [-0.93, -2.31, 2.44], "Si112": [-2.14, 1.36, 2.42], "Si92": [-3.33, -1.15, -0.38], "Si114": [2.63, -0.91, 2.2], "Ge93": [-0.71, 3.46, -0.38], "Si94": [1.49, -3.26, -0.48], "Ge72": [-1.82, 1.2, -2.93], "Si118": [1.58, 2.61, 2.34], "Si77": [-0.84, -2.33, -3.18], "Si127": [0.93, -1.63, 3.69], "Si122": [-0.26, 1.98, 3.7], "Si95": [3.95, 1.45, -0.41], "Ge78": [1.63, 2.43, -3.07], "Si74": [2.76, -1.11, -3.22]}}, {"charge": "−2", "net_spin_moment_mu_B": 1, "atoms": [{"atom": "H241", "bonds_angstrom": {"Si82": 1.487}, "iao_charge": -0.06}, {"atom": "Si82", "bonds_angstrom": {"H241": 1.487, "Ge72": 2.368, "Ge78": 2.374, "Ge93": 2.376}, "bond_angles_degrees": [105.3, 105.9, 110.3, 110.7, 111.5, 112.7], "iao_charge": 0.16, "iao_charge_in_the_clean_stack": 0.07}, {"atom": "Si107", "bonds_angstrom": {"Si114": 2.36, "Si118": 2.368, "Si95": 2.426}, "bond_angles_degrees": [100.1, 101.5, 104.3], "iao_charge": -0.1, "iao_charge_in_the_clean_stack": 0.0}, {"atom": "Si102", "bonds_angstrom": {"Si117": 2.356, "Si112": 2.369, "Si92": 2.438}, "bond_angles_degrees": [100.7, 101.3, 103.7], "iao_charge": -0.1, "iao_charge_in_the_clean_stack": 0.0}, {"atom": "Si87", "bonds_angstrom": {"Si74": 2.353, "Si94": 2.353, "Si77": 2.363}, "bond_angles_degrees": [100.4, 102.0, 103.9], "iao_charge": -0.27, "iao_charge_in_the_clean_stack": 0.0}], "distances_across_the_defect_angstrom": {"Si107–Si102": 3.1, "Si102–Si87": 3.45, "Si107–Si87": 3.46, "Si82–Si87": 3.71, "Si82–Si107": 3.73, "Si82–Si102": 3.74}, "new_bonds_angstrom": {"Si82–H241": 1.49}, "largest_move_of_a_host_atom_angstrom": {"within 5 Å": 0.38, "beyond": 0.11}, "hirshfeld_spins": {"Si107": 0.21, "Si102": 0.21, "Si92": 0.06, "Si95": 0.06}, "hyperfine_couplings_MHz": [{"atom": "Si107", "isotope": "Si-29", "isotropic": -465.3, "principal_values": [-506.7, -446.7, -442.6]}, {"atom": "Si102", "isotope": "Si-29", "isotropic": -465.7, "principal_values": [-506.0, -448.1, -443.1]}, {"atom": "Si95", "isotope": "Si-29", "isotropic": -67.3, "principal_values": [-78.3, -63.1, -60.4]}, {"atom": "Si92", "isotope": "Si-29", "isotropic": -64.9, "principal_values": [-77.1, -59.9, -57.7]}], "localised_orbitals": [{"eV": 0.59, "spin": "up", "filling": 1.0, "share_on_the_near_atoms": 0.64, "largest_shares": {"Si87": 0.27, "H241": 0.05, "Si74": 0.05, "Si102": 0.05}}, {"eV": 0.65, "spin": "down", "filling": 1.0, "share_on_the_near_atoms": 0.65, "largest_shares": {"Si87": 0.26, "Si102": 0.05, "Si107": 0.05, "H241": 0.05}}, {"eV": 0.77, "spin": "up", "filling": 1.0, "share_on_the_near_atoms": 0.62, "largest_shares": {"Si107": 0.17, "Si102": 0.16, "Si92": 0.06, "Si95": 0.05}}], "included_correction_for_periodic_images_eV": 0.16}], "hydrogen's_vibrations_in_r²SCAN": {"charge": "−1", "stretches_with_only_that_bond's_atoms_moving_per_cm": [{"bond": "Si102–H241", "length_angstrom": 1.488, "with_H": {"harmonic": 2138, "anharmonic_fundamental": 2045}, "with_D": {"harmonic": 1538, "anharmonic_fundamental": 1490}}], "harmonic_modes_of_its_H_with_all_other_atoms_held_per_cm": [527, 547, 2105], "their_zero_point_energy_eV": {"H": 0.197, "D": 0.139}}, "higher_forms_with_the_passivant": {"charge +1": {"r²SCAN": [{"eV_higher": 0.05, "net_spin_moment_mu_B": 0, "new_bonds_angstrom": {"Si107–H241": 1.49}}, {"eV_higher": 0.15, "net_spin_moment_mu_B": 0, "new_bonds_angstrom": {"Si82–H241": 1.48}}]}, "charge 0": {"r²SCAN": [{"eV_higher": 0.07, "net_spin_moment_mu_B": 1, "new_bonds_angstrom": {"Si87–H241": 1.48}}, {"eV_higher": 0.12, "net_spin_moment_mu_B": 1, "new_bonds_angstrom": {"Si82–H241": 1.49}}]}, "charge −1": {"r²SCAN": [{"eV_higher": 0.03, "net_spin_moment_mu_B": 0, "new_bonds_angstrom": {"Si107–H241": 1.49}}, {"eV_higher": 0.08, "net_spin_moment_mu_B": 0, "new_bonds_angstrom": {"Si87–H241": 1.49}}, {"eV_higher": 0.28, "net_spin_moment_mu_B": 0, "new_bonds_angstrom": {"Si82–H241": 1.48}}]}}, "charges_tried_and_not_held_with_the_passivant": {"HSE06": {"−3": "an electron lay in the stack's own empty states, wholly or in part"}, "r²SCAN": {"+3": "a hole lay in the stack's own filled states, wholly or in part", "+2": "a hole lay in the stack's own filled states, wholly or in part", "−3": "an electron lay in the stack's own empty states, wholly or in part"}}, "run_times": ["r²SCAN relaxation in our DFT code, 103 runs (239 to 241 atoms): 38 to 1,475 s each on 16 vCPUs (AMD EPYC, Intel Xeon).", "search of the defect's forms with the learned potential PET-MAD, 6 runs (239 to 241 atoms): 247 to 401 s each on 16 vCPUs (AMD EPYC, Intel Xeon).", "r²SCAN single point with a search for lower states in our DFT code, 9 runs (239 to 241 atoms): 121 to 580 s each on 16 vCPUs (AMD EPYC, Intel Xeon).", "r²SCAN rough single points on the proposed forms in our DFT code, 13 runs (239 to 241 atoms): 20 to 149 s each on 16 vCPUs (AMD EPYC, AMD EPYC 9755, Intel Xeon).", "relaxations with a learned potential, and not DFT, 23 runs (239 to 241 atoms): 5 to 15 s each on one shared H100.", "HSE06 relaxation in our DFT code, 13 runs (239 to 241 atoms): 14 to 42 s each on one H200.", "HSE06 single point with a search for lower states in our DFT code, 9 runs (239 to 241 atoms): 33 to 57 s each on one H200.", "HISS single point with a search for lower states in our DFT code, 6 runs (239 to 240 atoms): 47 to 59 s each on one H200.", "TASK single point with a search for lower states in our DFT code, 6 runs (239 to 240 atoms): 140 to 595 s each on 16 vCPUs (AMD EPYC, Intel Xeon).", "r²SCAN relaxation in our DFT code, 38 runs (240 atoms): 10 to 32 s each on one H100.", "r²SCAN single point with a search for lower states in our DFT code, 4 runs (240 atoms): 14 to 24 s each on one H100.", "HSE06 relaxation in our DFT code, 5 runs (240 atoms): 21 to 30 s each on one H100.", "HSE06 single point with a search for lower states in our DFT code, 4 runs (240 atoms): 40 to 49 s each on one H100.", "HISS single point with a search for lower states in our DFT code, 4 runs (240 atoms): 56 to 78 s each on one H100.", "TASK single point with a search for lower states in our DFT code, 4 runs (240 atoms): 13 to 20 s each on one H100.", "r²SCAN displacements of hydrogen in our DFT code (240 atoms): 1,017 s on 16 vCPUs (AMD EPYC 9755)."]}